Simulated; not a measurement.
{"formula": "Rb4ScPu3Se8", "space_group": "R-3m", "property": "electric field gradients and quadrupole couplings", "method": {"name": "r²SCAN+rVV10", "program": "dft", "known_error": "In our tests on 74 crystals, none a known magnet or with a U, 83 quadrupole couplings lay typically 10% from the measured ones, but small ones can be far off, and in four salts with nearly degenerate d orbitals Fe's Mössbauer splittings were mostly 1.6 to 3 times too large."}, "notes": ["The gradients are for atoms at rest. Vzz is the tensor's principal value of largest size. A coupling is the size of eQVzz/h, for the isotope's tabulated quadrupole moment Q (Stone, IAEA, INDC(NDS)-0833, 2021). A site's number counts its element's sites in the structure's order.", "Spin–orbit coupling is left out, which can move the gradients at and beside Pu. In our tests it moved some heavy elements' by next to nothing, and Bi's in Bi₂Se₃ by over half.", "The gradients are those of the magnetic state, whose order, uneven filling of the orbitals or slight distortion can give a site a gradient or an asymmetry that the structure's symmetry forbids. Where it makes a site's atoms differ, the largest is given. An NQR line leaves out the hyperfine field of that order, which would split it.", "The remaining notes are on the crystal's structure and ground state.", "A partly filled 5f shell has several states in r²SCAN, and a calculation can end in one that is up to 0.1 eV per atom above the lowest, with another gap and another ranking of the magnetic orders.", "r²SCAN puts the filled 5f levels of plutonium too high and the empty ones too low, so the real gap may be much wider than r²SCAN's.", "With spin–orbit coupling a gap in r²SCAN+rVV10 is usually too narrow, so it needn't be nearer the real one than the gap without.", "r²SCAN+rVV10 can choose the wrong magnetic order, or give one to a crystal that really has none."], "caution": "The crystal's structure or ground state is in some doubt; see the notes after the results.", "values": {"sites": {"Rb1": {"Vzz_1e21_V_per_m2": -4.38, "asymmetry": 0.0, "isotope": "87Rb", "quadrupole_coupling_size_MHz": 14.1, "highest_NQR_line_MHz": 7.07}, "Rb2": {"Vzz_1e21_V_per_m2": -5.57, "asymmetry": 0.21, "isotope": "87Rb", "quadrupole_coupling_size_MHz": 18.0, "highest_NQR_line_MHz": 9.06}, "Sc": {"Vzz_1e21_V_per_m2": 0.25, "asymmetry": 0.0, "Vzz_axis": "along c", "isotope": "45Sc", "quadrupole_coupling_size_MHz": 1.32, "highest_NQR_line_MHz": 0.283}, "Pu": {"Vzz_1e21_V_per_m2": null}, "Se1": {"Vzz_1e21_V_per_m2": 1.41, "asymmetry": 0.0}, "Se2": {"Vzz_1e21_V_per_m2": 4.57, "asymmetry": 0.11}}}, "structure": {"cell": {"a": 8.479, "c": 23.584}, "sites": [["Rb", "3a", 0, 0, 0], ["Rb", "9e", 0.5, 0, 0], ["Sc", "3b", 0, 0, 0.5], ["Pu", "9d", 0.5, 0, 0.5], ["Se", "6c", 0, 0, 0.2342], ["Se", "18h", 0.1589, 0.8411, 0.5647]], "relaxed_in": "r²SCAN+rVV10", "starting_structure": "a calculated one from the Alexandria database"}, "ground_state": {"method": "r²SCAN+rVV10", "program": "dft", "energy_above_hull_meV_per_atom": 5, "magnetic_order": "ferromagnetic", "kind_of_order_is_decided_in_this_method": false}, "notes_on_the_results": {"notes": ["In 10²¹ V/m², Vzz comes out as −8.88 (asymmetry 0.11) at Pu. That isn't given as a value, since the f shell may be partly filled, and this calculation can't be relied on for which of its orbitals are filled.", "The remaining notes are on the crystal's structure and ground state.", "The ground state's moments on plutonium are the spins alone, without the orbital moments that spin–orbit coupling brings. The real moments on plutonium, and their order, may be quite different, or they may vanish.", "The magnetic order is undecided, since the lowest states are too close to rank with confidence."]}, "run_times": {"this_property": ["r²SCAN+rVV10 single point with electric field gradients (16 atoms, 98 k-points, spin-polarised): 93 s on 16 vCPUs (Intel Xeon)."]}}